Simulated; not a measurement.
{"formula": "Sr2RhAg", "space_group": "P4/mmm", "property": "plasma frequency and Fermi velocity", "method": {"name": "r²SCAN", "program": "The DFT code and BoltzTraP2 26.3.1", "known_error": "In our tests on 28 metals, its plasma frequencies missed the measured ones by 13% in the median and were mostly too high, most of all in the magnets Fe and FeSn, at 1.7 and 2.6 times the measured."}, "notes": ["BoltzTraP2 interpolated the bands from 1176 irreducible k-points. The sums over the Fermi surface are at 300 K, without spin–orbit coupling. The plasma frequency is Drude's, unscreened. All electrons are taken to have one mean free path λ, which isn't calculated. Correlations that make electrons heavier are left out."], "structure": {"cell": {"a": 3.654, "c": 7.85}, "sites": [["Sr", "2g", 0, 0, 0.2243], ["Rh", "1c", 0.5, 0.5, 0], ["Ag", "1d", 0.5, 0.5, 0.5]], "relaxed_in": "r²SCAN", "starting_structure": "a calculated one from the Alexandria database"}, "values": {"plasma_frequency_eV": 3.45, "rms_fermi_velocity_1e5_m_per_s": 6.52, "resistivity_times_mean_free_path_1e-16_ohm_m2": 28.7, "lowest_plasma_frequency_eV": 3.35, "highest_plasma_frequency_eV": 3.64, "resistivity_times_mean_free_path_along_best_axis_1e-16_ohm_m2": 27.9, "resistivity_times_mean_free_path_along_worst_axis_1e-16_ohm_m2": 30.7}, "ground_state": {"method": "r²SCAN", "program": "dft", "energy_above_hull_meV_per_atom": 83, "magnetic_order": "none"}, "notes_on_the_results": {"notes": ["The plasma frequency is 3.35 eV in the ab plane and 3.64 along c, with a root mean square of 3.45. On their own k-mesh, these sums have 0.28 states per eV and atom at the Fermi level.", "The resistivity times λ is 27.9 × 10⁻¹⁶ Ω m² in the ab plane and 30.7 along c, with a harmonic mean of 28.7."]}, "run_times": {"this_property": ["r²SCAN single point with band energies, 6 runs (4 atoms, 432 k-points): from 12 s (bands at 320 k-points) to 22 s (bands at 192 k-points) on 4 vCPUs (Intel Xeon), summing to 1.8 min.", "r²SCAN single point with band energies (4 atoms, 432 k-points, bands at 1,176 k-points): 12 s on 16 vCPUs (Intel Xeon).", "BoltzTraP2, band interpolation and Boltzmann transport, 4 runs (4 atoms, 5 bands): from 12 s (455 irreducible k-points) to 19 s (1,176 irreducible k-points) on 4 vCPUs (Intel Xeon), summing to 57 s.", "Together these used 14 vCPU-minutes."]}}